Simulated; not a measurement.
{"formula": "Sr3Ce2NpN6", "space_group": "C2/m", "property": "relaxed structure and formation energy", "method": {"name": "r²SCAN", "program": "dft", "known_error": "On compounds of Pa to Cm in our tests, with or without rVV10, it missed over 50 measured formation enthalpies by 0.07 to 0.08 eV per atom and 147 volumes by 2.2% on average."}, "notes": ["A learned potential took the relaxation's first steps, and DFT finished it. No distortion of lower symmetry was looked for, except any that an order of spins or orbitals brings, so the crystal may be unstable against one.", "The values with spin–orbit coupling rest on a further run, with no atom moved and the spins started along c. All the others leave it out. With Pa to Cm we haven't tested the coupling's effect on the formation energy against measurement, and it can differ much between functionals and between programs.", "The hull is built from a list of measured and predicted phases of these elements, in the same method. Most of those were relaxed by a learned potential and then loosely by DFT, which in a few left the potential's cell as it was.", "In our tests the cohesive energies of Th to Cm missed by up to 1 eV per atom.", "The states at the Fermi level are averaged over about 0.1 eV.", "A label such as Sr1 counts that element's sites, in the structure's order.", "The formation energy is relative to fcc Sr (ferromagnetic in r²SCAN, unlike the real metal; the moments lower that metal by about 8 meV per Sr atom), fcc Ce, α-Np and N₂ molecules.", "Our list of phases has no other structure of this formula, so none was compared.", "r²SCAN leaves the 4f electron of trivalent Ce at the Fermi level, which can make an insulator a metal. A partly filled 4f shell has several states in r²SCAN, and a calculation can end in one that is up to 0.1 eV per atom above the lowest.", "A partly filled 5f shell has several states in r²SCAN, and a calculation can end in one that is up to 0.1 eV per atom above the lowest, with another gap and another ranking of the magnetic orders. In our tests, r²SCAN's volumes for metals with moments on uranium, plutonium or americium ran from 6% too small to 15% too large.", "The moments on neptunium are the spins alone, without the orbital moment, which opposes the spin and is usually as large or larger. The real moments on neptunium, and their order, may be quite different, and in many such metals they vanish.", "Neptunium has no stable isotope, so this crystal is radioactive.", "r²SCAN can give a metal moments that are too large, or that the real one lacks, and can choose the wrong order.", "The moment on Ce is the spin alone, without the orbital moment, which opposes the spin and is usually larger."], "caution": "Some of these results are doubtful; see the notes after them.", "values": {"formation_energy_eV_per_atom": -1.383, "energy_above_hull_meV_per_atom": 12, "cohesive_energy_eV_per_atom": 5.25, "band_gap_eV": 0.0, "states_at_fermi_level_per_eV_per_atom": 0.72, "unenhanced_sommerfeld_coefficient_mJ_per_K2_per_mol_of_atoms": 1.69, "density_g_per_cm3": 7.02, "volume_Å3_per_atom": 17.03, "magnetic_order": "ferromagnetic", "kind_of_order_is_decided_in_this_method": false, "net_moment_μB_per_formula_unit": 3.0, "formation_energy_with_spin_orbit_eV_per_atom": -1.396, "band_gap_with_spin_orbit_eV": 0.0, "states_at_fermi_level_with_spin_orbit_per_eV_per_atom": 0.71, "dimensions_of_bonding": 3, "is_polar": false, "nearest_neighbours_Å": {"Np–N": 2.17, "Ce–N": 2.43, "Sr–N": 2.68}, "neighbours": {"Sr1": "6 N (4 at 2.70 and 2 at 2.92 Å) [SrN₆ octahedron, angles 82 to 98°]", "Sr2": "6 N (2 at 2.68, 2 at 2.70 and 2 at 2.78 Å) [SrN₆ octahedron, angles 77 to 101°]", "Ce": "6 N (2 at 2.43, 2 at 2.46 and 2 at 2.57 Å), 3 Ce (2 at 3.57 and 1 at 3.75 Å), 3 Np (1 at 3.61 and 2 at 3.64 Å) and 6 Sr (2 at 3.62, 2 at 3.66 and 2 at 3.67 Å) [CeN₆ octahedron, angles 77 to 99°]", "Np": "6 N (2 at 2.17 and 4 at 2.40 Å), 6 Ce (2 at 3.61 and 4 at 3.64 Å) and 6 Sr (4 at 3.65 and 2 at 3.66 Å) [NpN₆ octahedron, uneven bonds, angles 85 to 95°]", "N1": "1 Np at 2.17 Å, 2 Ce at 2.57 Å and 3 Sr (2 at 2.70 and 1 at 2.92 Å)", "N2": "1 Np at 2.40 Å, 2 Ce at 2.43 and 2.46 Å and 3 Sr (1 at 2.68, 1 at 2.70 and 1 at 2.78 Å)"}, "shortest_distances_of_other_pairs_Å": {"Sr–Sr": 3.61}, "lowest_mixture_of_other_formulas": [{"formula": "SrCeN2", "space_group": "R-3m", "share_of_atoms": 0.667, "formation_energy_eV_per_atom": -1.399, "structure_is_from": "the Materials Project"}, {"formula": "SrNpN2", "space_group": "R-3m", "share_of_atoms": 0.333, "formation_energy_eV_per_atom": -1.385, "structure_is_from": "OQMD"}], "energy_above_that_mixture_meV_per_atom": 12}, "structure": {"cell": {"a": 6.234, "b": 10.967, "c": 6.303, "beta": 108.49}, "sites": [["Sr", "2a", 0, 0, 0], ["Sr", "4g", 0, 0.3328, 0], ["Ce", "4h", 0, 0.1709, 0.5], ["Np", "2d", 0, 0.5, 0.5], ["N", "4i", 0.2712, 0, 0.6973], ["N", "8j", 0.2343, 0.339, 0.7101]], "relaxed_in": "r²SCAN", "before_relaxation": {"source": "a calculated one from the Alexandria database", "space_group": "C2/m", "cell": {"a": 6.268, "b": 10.861, "c": 6.338, "beta": 109.26}, "sites": [["Sr", "2a", 0, 0, 0], ["Sr", "4g", 0, 0.3338, 0], ["Ce", "4h", 0, 0.1667, 0.5], ["Np", "2d", 0, 0.5, 0.5], ["N", "4i", 0.2561, 0, 0.6996], ["N", "8j", 0.2226, 0.3444, 0.7005]]}}, "notes_on_the_results": {"notes": ["Through its 6 N, each Sr shares edges with 6 Sr, 4 Ce and 2 Np, and corners with 4 Ce and 2 Np. Through its 6 N, Ce shares edges with 6 Sr, 3 Ce and 3 Np, and corners with 6 Sr. Through its 6 N, Np shares edges with 6 Sr and 6 Ce, and corners with 6 Sr.", "The magnetic order is undecided, since the lowest states are too close to rank with confidence.", "Its Fermi level lies about 0.2 eV above a gap of about 0.4 eV, with 1 electron between them for every 12 atoms. DFT can miss strong correlation in the 5f bands of neptunium, so the real states at the Fermi level may be quite different."]}, "run_times": {"relaxation_and_ground_state": ["The learned potential PET-OMat, first guess at the structure, which DFT may not use (12 atoms): 6 s on 4 vCPUs (AMD EPYC).", "r²SCAN single point, 2 runs (12 atoms): 56 s (240 k-points, light settings) and 3.8 min (60 k-points, spin-polarised) on 4 vCPUs (Intel Xeon).", "r²SCAN single point, 32 runs (spin-polarised): from 39 s (12 atoms, 240 k-points, light settings) to 20 min (24 atoms, 256 k-points) on 16 vCPUs, summing to 3.2 h.", "r²SCAN single point, 5 runs (24 atoms, spin-polarised): from 8.8 min (144 k-points, light settings) to 22 min (256 k-points) on 32 vCPUs (Intel Xeon), summing to 69 min.", "r²SCAN relaxation, 5 runs (spin-polarised): from 1.7 min (12 atoms, 192 k-points, 8 steps) to 14 min (12 atoms, 8×8×8 k-mesh, 7 steps) on 16 vCPUs, summing to 36 min.", "r²SCAN relaxation, 4 runs (24 atoms, spin-polarised): from 22 min (108 k-points, 8 steps) to 79 min (256 k-points, 9 steps) on 32 vCPUs (Intel Xeon), summing to 2.6 h.", "r²SCAN single point with band energies, 2 runs (12 atoms, 8×8×8 k-mesh, spin-polarised): 62 s (bands at 5 k-points) and 2.9 min (bands at 306 k-points) on 16 vCPUs.", "r²SCAN single point with density of states (12 atoms, 108 k-points, 864-point k-mesh for the density of states, spin-polarised): 62 s on 16 vCPUs (Intel Xeon).", "r²SCAN+SOC single point with density of states (12 atoms, 108 k-points, 864-point k-mesh for the density of states): 2.8 min on 16 vCPUs (AMD EPYC).", "Together these used 182 vCPU-hours."]}}